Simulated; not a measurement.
{"formula": "Ru2TaGa", "space_group": "Fm-3m", "property": "relaxed structure and formation energy", "method": {"name": "r²SCAN", "program": "dft", "known_error": "On alloys and other crystals with few anions or none in our tests, it missed measured formation enthalpies by 0.05 eV per atom and volumes by 1.5% on average. Its competing phases and elements may have used one too. Put on one zero, their energies agreed within 0.13 meV per atom in nine of ten, but about one magnetic run in fifty ended in another state."}, "notes": ["A learned potential took the relaxation's first steps, and DFT finished it. No distortion of lower symmetry was looked for, except any that an order of spins or orbitals brings, so the crystal may be unstable against one.", "The values with spin–orbit coupling rest on a further run, with no atom moved. All the others leave it out.", "The hull is built from a list of measured and predicted phases of these elements, in the same method. Most of those were relaxed by a learned potential and then loosely by DFT, which in a few left the potential's cell as it was.", "In our tests the cohesive energies of 22 transition metals missed by 0.4 eV per atom on average, and a compound carries its elements' errors in proportion.", "The formation energy is relative to hcp Ru, bcc Ta and α-Ga.", "Our list of phases has no other structure of this formula, so none was compared.", "The relaxed crystal is itself among the listed phases, one from the Materials Project."], "caution": "Some of these results are doubtful; see the notes after them.", "values": {"formation_energy_eV_per_atom": -0.656, "energy_above_hull_meV_per_atom": 0, "cohesive_energy_eV_per_atom": 6.5, "band_gap_eV": 0.0, "states_at_fermi_level_per_eV_per_atom": 0.016, "unenhanced_sommerfeld_coefficient_mJ_per_K2_per_mol_of_atoms": 0.04, "density_g_per_cm3": 12.93, "volume_Å3_per_atom": 14.54, "magnetic_order": "none", "formation_energy_with_spin_orbit_eV_per_atom": -0.658, "band_gap_with_spin_orbit_eV": 0.0, "states_at_fermi_level_with_spin_orbit_per_eV_per_atom": 0.017, "dimensions_of_bonding": 3, "is_polar": false, "nearest_neighbours_Å": {"Ru–Ga": 2.66, "Ru–Ta": 2.66}, "neighbours": {"Ru": "4 Ta at 2.66 Å, 4 Ga at 2.66 Å and 6 Ru at 3.08 Å", "Ta": "8 Ru at 2.66 Å and 6 Ga at 3.08 Å", "Ga": "8 Ru at 2.66 Å and 6 Ta at 3.08 Å"}, "lowest_mixture_of_other_formulas": [{"formula": "TaRu4Ga3", "space_group": "I4/mmm", "share_of_atoms": 0.667, "formation_energy_eV_per_atom": -0.514, "structure_is_from": "Alexandria"}, {"formula": "TaRu", "space_group": "P2/m", "share_of_atoms": 0.333, "formation_energy_eV_per_atom": -0.429, "structure_is_from": "our own calculations"}], "energy_above_that_mixture_meV_per_atom": -170}, "structure": {"cell": {"a": 6.15}, "sites": [["Ru", "8c", 0.25, 0.25, 0.25], ["Ta", "4a", 0, 0, 0], ["Ga", "4b", 0.5, 0.5, 0.5]], "relaxed_in": "r²SCAN", "before_relaxation": {"source": "a calculated one from the Open Quantum Materials Database", "space_group": "Fm-3m", "cell": {"a": 6.198}, "sites": [["Ru", "8c", 0.25, 0.25, 0.25], ["Ta", "4a", 0, 0, 0], ["Ga", "4b", 0.5, 0.5, 0.5]]}}, "notes_on_the_results": {"notes": ["The states at the Fermi level are averaged over about 0.1 eV. The mesh of k-points doesn't resolve so few, so they and the Sommerfeld coefficient are only rough.", "No lower state came from starting with parallel spins.", "It has no gap, as the valence and conduction bands overlap, by at least 0.10 eV.", "With spin–orbit coupling it has no gap, as the valence and conduction bands overlap by at least 0.14 eV. Without it there is none, as they overlap by at least 0.10 eV. The two overlaps come from different k-points, so a change in them needn't all be the coupling's.", "Its bands, in r²SCAN, touch or overlap only slightly, and that functional can close a real gap."]}, "run_times": {"relaxation_and_ground_state": ["The learned potential PET-MAD, first guess at the structure, which DFT may not use (4 atoms): 17 s on 4 vCPUs (Intel Xeon).", "r²SCAN single point, 4 runs (4 atoms): from 4 s (8×8×8 k-mesh, light settings) to 11 s (6×6×6 k-mesh, spin-polarised) on 4 vCPUs (AMD EPYC), summing to 26 s.", "r²SCAN relaxation, 2 runs (4 atoms): 11 s (15×15×15 k-mesh, 4 steps) and 14 s (9×9×9 k-mesh, 5 steps) on 4 vCPUs (AMD EPYC).", "r²SCAN single point with band energies, 4 runs (4 atoms, 9×9×9 k-mesh): from 5 s (bands at 11 k-points) to 20 s (bands at 132 k-points) on 4 vCPUs (AMD EPYC), summing to 43 s.", "r²SCAN single point with density of states (4 atoms, 13×13×13 k-mesh): 14 s on 4 vCPUs (AMD EPYC).", "r²SCAN+SOC single point with density of states (4 atoms, 13×13×13 k-mesh): 8 s on 16 vCPUs (AMD EPYC).", "r²SCAN+SOC single point with band energies (4 atoms, 13×13×13 k-mesh, bands at 7 k-points): 15 s on 4 vCPUs (AMD EPYC).", "Together these used 11 vCPU-minutes."]}}